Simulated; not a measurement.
{"formula": "LiCu(SO4)F", "space_group": "C2/c", "property": "orbital make-up of the electronic states", "method": {"name": "r²SCAN+U (U = 3 eV on Cu), with Löwdin's projections of the states", "program": "our DFT code", "known_error": "In our tests on eleven compounds of Cr to Ni, VASP's U, which acts on other orbitals than our DFT code's, gave the d states 1 to 9 points more of the valence edge, in one made the lowest empty state another band's, and moved the d states' centre up by up to 0.4 eV and the anion's p down by up to 0.6 in the five where those were compared, while another choice of orbitals often changes a share by 10 to 60% of itself."}, "notes": ["Our DFT code projects the states on free atoms' orbitals, made orthogonal by Löwdin's method, and our own script averages over energy, so counts and shares are approximate.", "A shell's centre is the mean energy of the middle 80% of its filled states, over all its element's atoms, and its marks are the means around their 10% and 90% points. Its count includes its share of the bonds, so a formally empty shell has one too.", "What a shell has below the lowest energy that is counted, as in the 2s bands of N, O and F, is left out, so its count can be short.", "Energies are from the valence-band top, and states are counted down to −12 eV. A shell may have gaps between its marks, so its centre is a mean and needn't be a level. Weight in a distant band can pull a mark far out, and the centre too.", "The U lowers the filled states of the shell that it acts on and raises the empty ones, so these figures depend on its size.", "The shares of the highest filled and the lowest empty state are means over any states that are degenerate with them. Those within 0.3 eV can differ, since a flatter band nearby can outweigh that state.", "The rest of the states lies in shells that aren't named, such as most elements' outer s, or in no orbital, as between the atoms. Most metals' empty p shells aren't projected on, so their neighbours' counts and shares take in part of that weight.", "The remaining notes are on the crystal's structure and ground state.", "In our tests on ten oxides and oxychlorides of divalent Cu, the gap in r²SCAN with a U missed measured ones by 0.4 eV on average, and was from 1.0 too narrow to 0.4 too wide.", "r²SCAN+U can choose the wrong magnetic order, or give one to a crystal that really has none."], "caution": "The crystal's structure or ground state is in some doubt; see the notes after the results.", "structure": {"cell": {"a": 12.799, "b": 6.118, "c": 10.041, "beta": 117.46}, "sites": [["Li", "8f", 0.0452, 0.2329, 0.495], ["Cu", "8f", 0.1413, 0.1002, 0.8319], ["S", "8f", 0.1711, 0.4109, 0.2936], ["O", "8f", 0.0847, 0.4482, 0.1385], ["O", "8f", 0.1401, 0.2179, 0.3583], ["O", "8f", 0.1778, 0.4042, 0.8934], ["O", "8f", 0.209, 0.1246, 0.6931], ["F", "8f", 0.0261, 0.089, 0.9006]], "relaxed_in": "r²SCAN+U (U = 3 eV on Cu)", "starting_structure": "a calculated one from the Materials Project"}, "values": {"filled_shells": {"Cu 3d": {"electrons_per_atom": 9.1, "centre_eV": -2.93, "lower_mark_eV": -5.2, "upper_mark_eV": -1.1}, "S 3p": {"electrons_per_atom": 1.2, "centre_eV": -6.27, "lower_mark_eV": -7.3, "upper_mark_eV": -3.2}, "O 2p": {"electrons_per_atom": 4.9, "centre_eV": -3.04, "lower_mark_eV": -7.2, "upper_mark_eV": -0.4}, "F 2p": {"electrons_per_atom": 5.8, "centre_eV": -2.61, "lower_mark_eV": -4.5, "upper_mark_eV": -1.1}}, "shares_within_0.3_eV_of_the_valence_band_top_percent": {"O 2p": 76, "Cu 3d": 16, "F 2p": 6, "the rest": 2}, "shares_within_0.3_eV_of_the_conduction_band_bottom_percent": {"Cu 3d": 73, "O 2p": 15, "F 2p": 6, "S 3p": 1, "the rest": 5}, "shares_of_the_highest_filled_state_percent": {"O 2p": 71, "Cu 3d": 20, "F 2p": 8, "the rest": 2}, "shares_of_the_lowest_empty_state_percent": {"Cu 3d": 74, "O 2p": 14, "F 2p": 6, "S 3p": 1, "the rest": 5}}, "ground_state": {"method": "r²SCAN+U", "program": "our DFT code", "energy_above_hull_meV_per_atom": 4, "magnetic_order": "antiferromagnetic"}, "notes_on_the_results": {"notes": ["The remaining notes are on the crystal's structure and ground state.", "The electrons with a U may settle in several states, and this is the lowest that a search found in this cell."]}, "run_times": {"this_property": ["Our DFT code, r²SCAN+U single point with density of states (64 atoms, 36 k-points, 336-point k-mesh for the density of states, spin-polarised): 28 min on 16 vCPUs (AMD EPYC)."]}}